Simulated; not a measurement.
{"material": "amorphous SiO₂/largely crystalline HfO₂ with an oxide layer of 50% Ce and 50% Mg", "family": "dipole layers between amorphous silica and largely crystalline hafnia", "design": {"dopant": "Ce", "codopant": "Mg", "share": 50}, "added_cations_1e14_per_cm2": {"Ce": 3.63, "Mg": 3.63}, "method": "Learned potentials made this structure. NEP89 quenched the two films, and PET-MAD relaxed them, and then, with every mass set to 25 u, melted the middle of the stack at 5000 K, held it at 3200 K for 4.5 ps, cooled it to 1400 K in 9 ps and then to 100 K, and relaxed it. r²SCAN at 500 eV (PAW, Γ point, dipole correction) then relaxed it for up to 12 steps, towards 0.12 eV/Å. Atoms tagged 0 stayed where the potentials put them, and those tagged 2 moved as one body. The undoped stacks' and crystalline oxides' values were calculated beforehand in the DFT code, with the same PAW files. A threshold shift is the vacuum step of a blank, which is the same stack with a layer of HfO₂, less this stack's.", "check_against_measurements": "This method missed its check: for six elements, differences between mean shifts were 0.32 V off, where 0.25 was allowed and predicting no change gives 0.44. That supports a large change's direction, and not its size. The other quantities are unchecked. No measured shift was compared for Ce.", "limits": "There is no silicon channel, gate metal or fixed charge, and the layer was put at the interface by hand. The potentials have no explicit long-range electrostatics. PET-MAD's energies favour large dipoles more than r²SCAN's do, so it probably exaggerates differences between layers. The slab's free faces can set its gap. The melt's height is fixed by an assumed volume for each oxide, which the added thickness mostly repeats.", "note": "This is one small glass. Its step scatters from glass to glass by 0.6 to 1.2 V, depending on the layer, so only the mean of many is a prediction. A state's shares are as the DFT code divides it among the atoms, and another division would give other shares.", "zero_of_the_shifts": "The blank only adds HfO₂ to HfO₂, which should shift nothing, yet its vacuum step lies 0.26 ± 0.05 V from that of the stack with no layer, for an unknown cause. So the zero of these shifts is unsure by about that much, and those from the blank were mostly more negative than the measured ones.", "threshold_shift_of_all_cells_V": {"mean": -0.422, "standard_error": 0.064, "cells": 125, "mean_from_the_stack_with_no_layer": -0.147}, "r2SCAN": {"vacuum_step_hafnia_less_silica_eV": -1.988, "slab_gap_eV": 0.873, "highest_filled_state_shares": {"O": 0.94, "Si": 0.04, "Hf": 0.0, "Mg": 0.01, "Ce": 0.0}, "lowest_empty_state_shares": {"O": 0.03, "Si": 0.0, "Hf": 0.0, "Mg": 0.0, "Ce": 0.97}, "threshold_shift_V": 0.649, "largest_force_left_eV_per_angstrom": 0.08, "dopants": {"Ce": {"effective_coordination_number": 5.25, "oxygen_bond_angstrom": 2.249, "share_of_its_oxygens_on_Si": 0.3, "share_of_its_oxygens_on_Hf": 0.65}, "Mg": {"effective_coordination_number": 4.13, "oxygen_bond_angstrom": 2.032, "share_of_its_oxygens_on_Si": 0.6, "share_of_its_oxygens_on_Hf": 0.47}}, "Si_O_Si_bridges": 42, "oxygens_on_one_Si": 12, "O_O_bonds": 0}, "structure_from_the_learned_potentials": {"cell_angstrom": [10.5, 10.5, 29.0], "elements": "O Si O O O O Si O O O Si O O O Si O O Si O Si O Si O O O Si O Si Si O Si Si O O O O Si O O O O O Si O O O O O Si Si Si Si O O O O O O O O Si O O Si Si Si O O Si O Si O Hf O O O Hf Hf Hf O O O Hf Hf O O O Hf Hf O O Hf O O O O Hf O O Hf Hf Hf O O O O O O Hf O Hf O O O O O Hf O Hf Hf O Hf O Hf O O O O O O Hf O Hf O O O O O Hf Hf O O O O Mg O O O Ce O Ce O O Ce Mg Ce O O Mg O O O O Mg", "tags": "10101111011001011011101010001011110111000010000100101010010000010110110022222221112212211212111112211222112221112121212121212121221122121211121111111111111111111111", "positions_angstrom": [[6.351, 5.42, 16.204], [9.276, 6.598, 8.843], [8.613, 7.112, 12.849], [2.996, 5.014, 5.126], [7.095, 1.822, 11.386], [6.714, 7.365, 11.088], [7.839, 6.312, 11.614], [6.703, 7.822, 14.609], [1.563, 6.036, 6.857], [8.849, 6.139, 10.344], [10.44, 1.465, 11.472], [9.256, 2.443, 7.411], [2.486, 1.594, 8.85], [9.098, 9.014, 14.588], [8.118, 1.306, 7.3], [9.38, 1.157, 10.31], [3.735, 5.588, 12.131], [5.619, 5.34, 8.397], [0.304, 0.037, 12.142], [3.564, 8.753, 10.305], [7.224, 9.385, 12.666], [3.418, 9.474, 7.38], [2.308, 9.066, 11.286], [8.483, 7.932, 8.325], [5.121, 10.039, 14.393], [4.455, 5.193, 5.829], [5.246, 6.572, 5.467], [1.819, 4.564, 6.194], [6.512, 8.965, 11.252], [4.248, 5.209, 7.487], [0.127, 8.405, 14.924], [1.828, 2.957, 9.614], [9.008, 3.795, 14.522], [9.582, 7.56, 18.062], [0.328, 7.123, 8.79], [4.206, 7.634, 15.277], [5.443, 8.712, 15.209], [2.744, 4.287, 10.01], [0.644, 3.569, 8.698], [4.739, 2.2, 7.543], [10.146, 8.079, 6.415], [4.772, 8.794, 6.804], [7.896, 8.319, 13.662], [6.522, 4.073, 7.878], [7.016, 1.912, 6.266], [3.622, 9.763, 8.983], [6.17, 6.789, 7.925], [7.321, 9.866, 10.218], [5.922, 2.996, 6.787], [5.887, 7.631, 6.552], [7.732, 0.959, 10.242], [8.675, 8.676, 6.899], [9.812, 2.496, 12.609], [8.685, 10.321, 6.948], [4.906, 9.12, 11.146], [0.257, 4.085, 6.09], [2.465, 3.141, 6.715], [7.161, 4.99, 12.218], [2.119, 8.528, 7.233], [7.323, 1.287, 8.714], [10.026, 3.853, 7.544], [3.101, 0.407, 6.647], [5.366, 3.873, 5.527], [3.68, 5.57, 10.506], [0.922, 7.451, 7.296], [10.403, 3.071, 14.089], [0.156, 1.643, 14.936], [9.201, 5.213, 7.944], [1.618, 9.692, 12.611], [5.182, 5.22, 9.933], [3.167, 1.871, 7.395], [7.318, 8.254, 6.061], [9.625, 2.431, 22.344], [8.27, 9.435, 23.805], [3.02, 5.931, 23.815], [8.27, 5.93, 23.806], [9.638, 5.93, 22.338], [6.969, 4.178, 23.444], [9.638, 9.432, 22.336], [9.085, 2.382, 20.013], [3.411, 1.92, 15.404], [7.042, 9.138, 19.625], [1.723, 7.681, 23.445], [6.975, 7.682, 23.436], [9.208, 4.692, 17.956], [8.212, 0.695, 21.854], [5.82, 2.433, 23.873], [5.283, 1.495, 14.756], [8.344, 7.563, 19.678], [2.962, 4.173, 21.864], [1.581, 7.574, 18.232], [1.716, 0.683, 23.452], [5.984, 3.054, 13.77], [6.456, 0.937, 18.962], [9.445, 5.946, 20.32], [3.998, 0.621, 18.192], [5.42, 9.605, 18.526], [0.568, 2.431, 23.874], [5.491, 4.179, 22.06], [5.164, 2.407, 18.339], [2.874, 4.167, 19.776], [4.386, 5.931, 22.342], [0.242, 4.179, 22.061], [5.83, 5.936, 23.864], [0.22, 6.908, 15.477], [4.155, 9.481, 20.236], [2.974, 7.683, 21.86], [5.49, 0.685, 22.06], [4.374, 2.432, 22.351], [0.87, 3.822, 16.721], [2.646, 0.696, 19.708], [4.194, 2.454, 20.202], [5.831, 9.43, 23.866], [1.029, 8.372, 13.536], [5.501, 7.683, 22.048], [4.371, 7.828, 18.302], [6.969, 0.684, 23.443], [2.357, 5.796, 16.35], [4.385, 9.433, 22.344], [0.483, 5.963, 17.416], [3.012, 2.434, 23.833], [0.323, 9.269, 18.352], [8.213, 4.172, 21.856], [8.085, 4.51, 19.676], [0.579, 5.935, 23.868], [1.664, 2.465, 19.943], [3.019, 9.434, 23.816], [6.715, 3.619, 18.552], [0.242, 0.686, 22.061], [2.961, 0.695, 21.865], [9.103, 0.555, 15.849], [1.234, 4.004, 14.06], [1.717, 4.178, 23.451], [8.262, 2.433, 23.824], [3.79, 5.942, 20.201], [0.253, 7.682, 22.051], [9.047, 10.341, 17.832], [8.225, 7.683, 21.851], [8.228, 0.463, 19.638], [2.969, 7.791, 19.727], [9.564, 9.414, 20.158], [0.578, 9.428, 23.867], [8.923, 2.19, 17.004], [1.66, 9.428, 19.916], [7.693, 3.069, 12.71], [0.557, 9.574, 16.006], [1.241, 2.281, 10.958], [1.206, 0.668, 18.114], [0.181, 2.77, 18.293], [3.406, 7.124, 9.972], [4.537, 6.034, 16.9], [5.838, 2.299, 16.484], [7.526, 1.075, 14.954], [2.416, 6.114, 14.12], [1.938, 0.653, 15.276], [7.596, 3.706, 16.223], [5.964, 9.19, 16.682], [1.25, 4.966, 19.028], [2.607, 3.647, 15.756], [7.007, 6.159, 19.414], [2.504, 0.014, 13.591], [3.808, 3.95, 17.942], [3.957, 4.895, 14.699], [5.308, 4.748, 13.118]]}, "structure_after_r2SCAN": {"cell_angstrom": [10.5, 10.5, 29.0], "elements": "O Si O O O O Si O O O Si O O O Si O O Si O Si O Si O O O Si O Si Si O Si Si O O O O Si O O O O O Si O O O O O Si Si Si Si O O O O O O O O Si O O Si Si Si O O Si O Si O Hf O O O Hf Hf Hf O O O Hf Hf O O O Hf Hf O O Hf O O O O Hf O O Hf Hf Hf O O O O O O Hf O Hf O O O O O Hf O Hf Hf O Hf O Hf O O O O O O Hf O Hf O O O O O Hf Hf O O O O Mg O O O Ce O Ce O O Ce Mg Ce O O Mg O O O O Mg", "tags": "10101111011001011011101010001011110111000010000100101010010000010110110022222221112212211212111112211222112221112121212121212121221122121211121111111111111111111111", "positions_angstrom": [[6.344, 5.422, 16.156], [9.276, 6.598, 8.843], [8.591, 7.052, 12.825], [2.996, 5.014, 5.126], [7.1, 1.755, 11.389], [6.698, 7.333, 11.061], [7.819, 6.28, 11.58], [6.616, 7.746, 14.487], [1.563, 6.036, 6.857], [8.857, 6.124, 10.338], [10.445, 1.415, 11.439], [9.256, 2.443, 7.411], [2.486, 1.594, 8.85], [9.051, 8.916, 14.577], [8.118, 1.306, 7.3], [9.381, 1.109, 10.284], [3.713, 5.581, 12.11], [5.619, 5.34, 8.397], [0.296, -0.01, 12.115], [3.565, 8.741, 10.289], [7.251, 9.354, 12.614], [3.418, 9.474, 7.38], [2.304, 9.028, 11.269], [8.483, 7.932, 8.325], [5.076, 9.991, 14.296], [4.455, 5.193, 5.829], [5.246, 6.572, 5.467], [1.819, 4.564, 6.194], [6.507, 8.938, 11.215], [4.248, 5.209, 7.487], [0.088, 8.318, 14.866], [1.824, 2.944, 9.606], [9.011, 3.75, 14.463], [9.547, 7.493, 17.953], [0.328, 7.123, 8.79], [4.116, 7.568, 15.139], [5.364, 8.644, 15.084], [2.735, 4.277, 10.004], [0.644, 3.569, 8.698], [4.739, 2.2, 7.543], [10.146, 8.079, 6.415], [4.772, 8.794, 6.804], [7.86, 8.261, 13.614], [6.522, 4.073, 7.878], [7.016, 1.912, 6.266], [3.622, 9.763, 8.983], [6.17, 6.789, 7.925], [7.31, 9.826, 10.168], [5.922, 2.996, 6.787], [5.887, 7.631, 6.552], [7.734, 0.914, 10.226], [8.675, 8.676, 6.899], [9.827, 2.446, 12.577], [8.685, 10.321, 6.948], [4.9, 9.096, 11.144], [0.257, 4.085, 6.09], [2.465, 3.141, 6.715], [7.147, 4.947, 12.161], [2.119, 8.528, 7.233], [7.323, 1.287, 8.714], [10.026, 3.853, 7.544], [3.101, 0.407, 6.647], [5.366, 3.873, 5.527], [3.666, 5.564, 10.476], [0.922, 7.451, 7.296], [10.408, 3.021, 14.052], [0.157, 1.601, 14.909], [9.201, 5.213, 7.944], [1.593, 9.628, 12.589], [5.174, 5.205, 9.932], [3.167, 1.871, 7.395], [7.318, 8.254, 6.061], [9.615, 2.347, 22.242], [8.26, 9.351, 23.703], [3.01, 5.847, 23.713], [8.26, 5.846, 23.704], [9.628, 5.846, 22.236], [6.959, 4.094, 23.342], [9.628, 9.348, 22.234], [9.082, 2.301, 19.906], [3.427, 1.874, 15.346], [7.028, 9.06, 19.511], [1.713, 7.597, 23.342], [6.965, 7.598, 23.334], [9.162, 4.625, 17.858], [8.202, 0.611, 21.752], [5.81, 2.349, 23.77], [5.298, 1.451, 14.667], [8.322, 7.477, 19.584], [2.952, 4.089, 21.761], [1.546, 7.476, 18.169], [1.705, 0.599, 23.35], [6.002, 3.034, 13.728], [6.451, 0.854, 18.812], [9.447, 5.868, 20.212], [3.993, 0.538, 18.079], [5.398, 9.527, 18.427], [0.558, 2.347, 23.772], [5.481, 4.095, 21.958], [5.152, 2.328, 18.22], [2.858, 4.078, 19.672], [4.376, 5.847, 22.24], [0.232, 4.095, 21.959], [5.82, 5.852, 23.762], [0.2, 6.815, 15.402], [4.148, 9.398, 20.132], [2.964, 7.599, 21.758], [5.48, 0.601, 21.958], [4.364, 2.348, 22.249], [0.817, 3.806, 16.614], [2.643, 0.621, 19.599], [4.19, 2.377, 20.09], [5.821, 9.346, 23.764], [0.976, 8.294, 13.473], [5.491, 7.599, 21.946], [4.328, 7.749, 18.21], [6.958, 0.6, 23.341], [2.348, 5.744, 16.263], [4.375, 9.349, 22.242], [0.436, 5.886, 17.354], [3.001, 2.35, 23.73], [0.311, 9.192, 18.262], [8.202, 4.088, 21.754], [8.073, 4.427, 19.598], [0.568, 5.851, 23.766], [1.652, 2.376, 19.831], [3.009, 9.35, 23.714], [6.68, 3.555, 18.487], [0.232, 0.602, 21.959], [2.951, 0.611, 21.763], [9.082, 0.491, 15.762], [1.236, 3.972, 14.001], [1.707, 4.094, 23.349], [8.252, 2.349, 23.721], [3.766, 5.855, 20.082], [0.242, 7.598, 21.949], [9.06, 10.308, 17.755], [8.215, 7.599, 21.748], [8.199, 0.379, 19.543], [2.945, 7.712, 19.64], [9.551, 9.33, 20.055], [0.568, 9.344, 23.765], [8.881, 2.138, 16.902], [1.65, 9.364, 19.816], [7.703, 3.044, 12.654], [0.54, 9.473, 15.945], [1.24, 2.247, 10.942], [1.229, 0.591, 17.978], [0.162, 2.669, 18.174], [3.403, 7.114, 9.946], [4.52, 5.995, 16.828], [5.862, 2.278, 16.381], [7.495, 0.945, 14.873], [2.395, 6.048, 14.067], [1.948, 0.591, 15.286], [7.596, 3.698, 16.171], [5.881, 9.058, 16.577], [1.232, 4.862, 18.928], [2.634, 3.598, 15.752], [6.989, 6.07, 19.358], [2.461, -0.082, 13.609], [3.76, 3.858, 17.808], [3.973, 4.849, 14.655], [5.312, 4.721, 13.064]]}, "run_times": ["melt and quench of 2 cells with the learned potential PET-MAD, 64 runs (164 atoms): 2,116 to 5,305 s each on 4 vCPUs (AMD EPYC, Intel Xeon).", "r²SCAN relaxation, 128 runs (164 atoms): 418 to 20,547 s each on 16 vCPUs (AMD EPYC, Intel Xeon).", "HSE06 single point, 4 runs (164 atoms): 503 to 865 s each on 16 vCPUs (AMD EPYC, Intel Xeon)."]}